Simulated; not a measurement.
{"formula": "Pb2Te2O7", "space_group": "Cm", "property": "relaxed structure and formation energy", "method": {"name": "r²SCAN", "program": "dft", "known_error": "On oxides and halides in our tests, it missed measured formation enthalpies by 0.07 eV per atom and volumes by 1% on average. Its competing phases and elements may have used any of our builds. Put on one zero, their energies agreed within 0.13 meV per atom in nine of ten, but about one magnetic run in fifty ended in another state."}, "notes": ["A learned potential took the relaxation's first steps, and DFT finished it. No distortion of lower symmetry was looked for, except any that an order of spins or orbitals brings, so the crystal may be unstable against one.", "The values with spin–orbit coupling rest on a further run, with no atom moved. All the others leave it out. In our tests on four compounds of Pb, formation energies lay 0.12 eV per atom below measured enthalpies on average without the coupling, and 0.03 below with it.", "The hull is built from a list of measured and predicted phases of these elements, in the same method. Most of those were relaxed by a learned potential and then loosely by DFT, which in a few left the potential's cell as it was.", "Without spin–orbit coupling, which lowers free atoms of Tl, Pb, Bi and Po, the cohesive energy is too high.", "A label such as Te1 counts that element's sites, in the structure's order.", "The formation energy is relative to fcc Pb, trigonal Te and O₂ molecules.", "Our list of phases has no other structure of this formula, so none was compared.", "The gap in r²SCAN is typically 20 to 30% too narrow, by our tests.", "With spin–orbit coupling a gap in r²SCAN is usually too narrow, so it needn't be nearer the real one than the gap without."], "values": {"formation_energy_eV_per_atom": -1.134, "energy_above_hull_meV_per_atom": 76, "cohesive_energy_eV_per_atom": 3.87, "band_gap_eV": 2.69, "gap_is_direct": false, "least_direct_gap_eV": 2.88, "density_g_per_cm3": 6.87, "volume_Å3_per_atom": 17.17, "magnetic_order": "none", "formation_energy_with_spin_orbit_eV_per_atom": -1.062, "band_gap_with_spin_orbit_eV": 2.52, "least_direct_gap_with_spin_orbit_eV": 2.75, "dimensions_of_bonding": 3, "is_polar": true, "nearest_neighbours_Å": {"Te–O": 1.85, "Pb–O": 2.44}, "neighbours": {"Pb": "6 O at 2.44 to 2.62 Å", "Te1": "5 O at 1.85 to 2.01 Å [TeO₅ trigonal bipyramid]", "Te2": "3 O (2 at 1.85 and 1 at 1.96 Å) [TeO₃ trigonal pyramid]", "O1, O3, O4 and O5": "1 Te at 1.85 to 1.93 Å and 2 Pb at 2.44 to 2.62 Å", "O2": "2 Te at 1.96 and 2.01 Å (130° apart)"}, "shortest_distances_of_other_pairs_Å": {"Pb–Pb": 3.9}, "lowest_mixture_of_other_formulas": [{"formula": "Pb2Te3O8", "space_group": "Cmcm", "share_of_atoms": 0.394, "formation_energy_eV_per_atom": -1.197, "structure_is_from": "the Materials Project"}, {"formula": "PbTeO4", "space_group": "C2/c", "share_of_atoms": 0.364, "formation_energy_eV_per_atom": -1.194, "structure_is_from": "OQMD"}, {"formula": "Pb2TeO5", "space_group": "C2/c", "share_of_atoms": 0.242, "formation_energy_eV_per_atom": -1.255, "structure_is_from": "the Materials Project"}], "energy_above_that_mixture_meV_per_atom": 76}, "structure": {"cell": {"a": 7.771, "b": 9.103, "c": 5.343, "beta": 92.16}, "sites": [["Pb", "4b", 0, 0.2142, 0], ["Te", "2a", 0.2126, 0, 0.4557], ["Te", "2a", 0.6749, 0, 0.5465], ["O", "2a", 0.1121, 0, 0.7671], ["O", "2a", 0.4363, 0, 0.6561], ["O", "2a", 0.9878, 0, 0.2876], ["O", "4b", 0.237, 0.3475, 0.7601], ["O", "4b", 0.272, 0.1699, 0.291]], "relaxed_in": "r²SCAN", "before_relaxation": {"source": "a calculated one from the Alexandria database", "space_group": "Cm", "cell": {"a": 7.845, "b": 9.497, "c": 5.415, "beta": 90.91}, "sites": [["Pb", "4b", 0, 0.2069, 0], ["Te", "2a", 0.2123, 0, 0.4464], ["Te", "2a", 0.6756, 0, 0.5588], ["O", "2a", 0.1063, 0, 0.7579], ["O", "2a", 0.4317, 0, 0.6498], ["O", "2a", 0.9877, 0, 0.2825], ["O", "4b", 0.23, 0.3511, 0.7736], ["O", "4b", 0.2708, 0.1671, 0.2839]]}}, "notes_on_the_results": {"notes": ["Through its 6 O, Pb shares edges with 3 Pb and 1 Te, and corners with 4 Te. Through its 5 O, Te1 shares edges with 2 Pb, and corners with 4 Pb and 1 Te (Te–O–Te 130°). Through its 3 O, Te2 shares corners with 4 Pb and 1 Te (Te–O–Te 130°).", "The relaxed crystal is itself among the listed phases, one from Alexandria.", "No moments survive from a start with parallel spins.", "The band gap is indirect, from the zone-boundary point k = (0, 0, 0.5) to a point near k = (0.66, 0, −0.06). The least direct gap lies at the zone-boundary point k = (0, 0, 0.5). Here k is in the reciprocal axes of the conventional cell."]}, "run_times": {"relaxation_and_ground_state": ["The learned potential PET-MAD, first guess at the structure, which DFT may not use (11 atoms): 10 s on 4 vCPUs (AMD EPYC).", "r²SCAN single point, 2 runs (11 atoms): 9 s (36 k-points) and 17 s (48 k-points, spin-polarised) on 4 vCPUs (Intel Xeon).", "r²SCAN relaxation (11 atoms, 48 k-points, 10 steps): 33 s on 4 vCPUs (Intel Xeon).", "r²SCAN relaxation (11 atoms, 200 k-points, 2 steps): 11 s on 16 vCPUs (Intel Xeon).", "r²SCAN single point with band energies, 3 runs (11 atoms, 48 k-points): from 16 s (bands at 25 k-points) to 29 s (bands at 90 k-points) on 4 vCPUs (Intel Xeon), summing to 63 s.", "r²SCAN+SOC single point with band energies, 2 runs (11 atoms, 36 k-points): 15 s (bands at 11 k-points) and 16 s (with a search for the band edges over many further k-points) on 16 vCPUs (Intel Xeon).", "Together these used 20 vCPU-minutes."]}}